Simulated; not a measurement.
{"formula": "AgInS2", "space_group": "I-42d", "property": "vacancy", "of": {"defect": "Ag vacancy", "charge": 0}, "method": {"name": "r²SCAN supercell, relaxed in a fixed cell", "program": "dft", "known_error": "In 25 pure metals the vacancy's energy was 0.3 eV from the measured one on average and up to 1.1 eV off, and five vacancies other than O's in compounds with a gap were 0.2 to 1.1 eV too low; no alloy or metallic compound was checked, and of magnetic compounds only two oxides, whose O vacancies were 0.3 and 0.9 eV too high."}, "notes": ["It is in a supercell of 64 atoms that repeats every 11.8 Å.", "In the compound the chemical potential of Ag is at most its element's, and wherever it is lower, the vacancy costs less by as much.", "This functional tends to spread holes that may really be localised, with a distortion and a deep level, and no starting structure was made to localise one.", "Only the neutral defect was calculated, though in a crystal with a gap a charged one may cost less.", "The remaining notes are on the crystal's structure and ground state.", "r²SCAN puts Cu's and Ag's filled d levels too high, so such a compound's gap is typically 0.6 to 1.1 eV too narrow, and can close."], "caution": "Some of these results are doubtful; see the notes after them.", "structure": {"cell": {"a": 5.898, "c": 11.327}, "sites": [["Ag", "4a", 0, 0, 0], ["In", "4b", 0, 0, 0.5], ["S", "8d", 0.2619, 0.25, 0.125]], "relaxed_in": "r²SCAN", "starting_structure": "a measured one from the Crystallography Open Database"}, "values": {"formation_energy_with_its_atom_put_in_its_element_eV": 1.1, "the_same_with_no_atom_moved_eV": 1.29, "element_as": "fcc Ag (space group Fm-3m)", "change_of_net_moment_muB": null}, "ground_state": {"method": "r²SCAN", "program": "dft", "energy_above_hull_meV_per_atom": 0, "magnetic_order": "none"}, "notes_on_the_results": {"notes": ["Relaxing moves the nearest atoms: 4 S by 0.15 Å inwards on average.", "It has no moment in this cell, where both spins share an odd number of electrons equally, though a lone vacancy would have at least one unpaired. The crystal's gap in r²SCAN is 0.82 eV, and the vacancy leaves 1.0 holes in the valence band or near it. Electrons or holes crowd the band of so small a cell, and an estimate of that, 0.13 eV, has been taken off the energy. Even so, the vacancy's energy can lie 0.5 eV from a lone one's.", "A learned potential (PET-OMat) gave DFT its first guess, and found no other low minimum by pushing the atoms around this vacancy."]}, "run_times": {"this_property": ["The learned potential PET-OMat, relaxations of a supercell with a vacancy (63 atoms, 1 defect position): 38 s on 16 vCPUs (AMD EPYC).", "r²SCAN relaxation in a fixed cell, 2 runs (9 k-points): 2.1 min (63 atoms, 3 steps) and 2.2 min (64 atoms, 4 steps) on 16 vCPUs (AMD EPYC).", "r²SCAN single point, 4 runs (63 atoms): from 42 s (9 k-points) to 72 s (9 k-points, spin-polarised) on 16 vCPUs (AMD EPYC), summing to 4.2 min.", "r²SCAN single point (8 atoms, 72 k-points): 3 s on 4 vCPUs (AMD EPYC).", "Together these used 2.5 vCPU-hours.", "Its runs, timed or not, include those on the perfect crystal, but not any shared ones behind its element's energy."]}}